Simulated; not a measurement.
{"formula": "BiGaGeO5", "space_group": "C2/c", "property": "effective masses", "method": {"name": "r²SCAN without spin–orbit coupling or phonons, as the bare bands' conductivity masses, averaged over each edge's carriers at 300 K", "program": "The DFT code and BoltzTraP2 26.3.1", "known_error": "Without spin–orbit coupling, masses in compounds of Tl, Pb, Bi, Po or At can be far off, and in our tests on two lead chalcogenides were about four times the measured ones or more."}, "notes": ["A carrier's mass is the harmonic mean over directions.", "The distance to the next band is the least at one k-point, among the states within 0.1 eV of the edge.", "Spin–orbit coupling on its heavy atoms can change the masses markedly.", "Coordinates of k are in the reciprocal axes of the conventional cell.", "The remaining notes are on the crystal's structure and ground state.", "With spin–orbit coupling a gap in r²SCAN is usually too narrow, so it needn't be nearer the real one than the gap without."], "structure": {"cell": {"a": 6.681, "b": 9.073, "c": 6.985, "beta": 112.54}, "sites": [["Bi", "4e", 0, 0.3136, 0.25], ["Ga", "4a", 0, 0, 0], ["Ge", "4e", 0, 0.6758, 0.25], ["O", "4e", 0, 0.076, 0.25], ["O", "8f", 0.1097, 0.2107, 0.6069], ["O", "8f", 0.192, 0.4332, 0.9364]], "relaxed_in": "r²SCAN", "starting_structure": "a calculated one from the Alexandria database"}, "values": {"electron_mass_mₑ": 0.94, "electron_masses_by_direction_mₑ": {"at 3° from [101]": 0.5, "at 6° from [10−1]": 1.5, "along b": 1.9}, "electron_density_of_states_mass_mₑ": 1.7, "effective_density_of_conduction_states_at_300_K_per_cm3": 5.8e+19, "conduction_bottom_at": "near k = (0.19, 0, −0.19)", "distance_to_the_next_conduction_band_eV": 1.49, "hole_mass_mₑ": 1.6, "hole_masses_by_direction_mₑ": {"along b": 1.1, "at 20° from the normal to the bc plane": 1.2, "at 20° from c": 8.3}, "hole_density_of_states_mass_mₑ": 2.2, "effective_density_of_valence_states_at_300_K_per_cm3": 8.5e+19, "valence_top_at": "Γ", "distance_to_the_next_valence_band_eV": 0.29}, "ground_state": {"method": "r²SCAN", "program": "dft", "energy_above_hull_meV_per_atom": 39, "magnetic_order": "none"}, "notes_on_the_results": {"notes": ["The remaining notes are on the crystal's structure and ground state.", "Without spin–orbit coupling, a wide gap in r²SCAN of an oxide of Bi is typically within about 10% of the measured edge of absorption."]}, "run_times": {"this_property": ["r²SCAN single point with band energies, 5 runs (16 atoms, 48 k-points): from 6 s (bands at 88 k-points) to 15 s (bands at 320 k-points) on 16 vCPUs (AMD EPYC), summing to 60 s.", "r²SCAN single point with band energies (16 atoms, 48 k-points, bands at 1 k-point): 8 s on 4 vCPUs (AMD EPYC).", "BoltzTraP2, band interpolation and Boltzmann transport (16 atoms, 4 bands, 590 irreducible k-points): 6 s on 4 vCPUs (Intel Xeon).", "Together these used 17 vCPU-minutes."]}}